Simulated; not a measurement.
{"formula": "Zr4Ni3Ir", "space_group": "Pmm2", "property": "Mössbauer parameters", "of": {"nucleus": "193Ir"}, "method": {"name": "r²SCAN", "program": "dft", "known_error": "These runs use's own PAW data, which differ from the ground state's."}, "notes": ["Spin–orbit coupling is left out, which can move the gradients at and beside Ir. In our tests it moved some heavy elements' by next to nothing, and Bi's in Bi₂Se₃ by over half."], "values": {"sites": {"Ir": {"isomer_shift_mm_per_s": 2.46, "quadrupole_splitting_mm_per_s": 4.24, "Vzz_1e21_V_per_m2": 25.9, "asymmetry": 0.63, "Vzz_axis": "along a"}}}, "structure": {"cell": {"a": 3.309, "b": 4.125, "c": 10.019}, "sites": [["Zr", "1a", 0, 0, 0], ["Zr", "1b", 0, 0.5, 0.2855], ["Zr", "1c", 0.5, 0, 0.5041], ["Zr", "1d", 0.5, 0.5, 0.7781], ["Ni", "1a", 0, 0, 0.7214], ["Ni", "1b", 0, 0.5, 0.5603], ["Ni", "1c", 0.5, 0, 0.2368], ["Ir", "1d", 0.5, 0.5, 0.0557]], "relaxed_in": "r²SCAN", "starting_structure": "a calculated one from the Alexandria database"}, "ground_state": {"method": "r²SCAN", "program": "dft", "energy_above_hull_meV_per_atom": 9, "magnetic_order": "none"}, "notes_on_the_results": {"notes": ["The parameters are for atoms at rest. Velocities are for the γ ray of 73 keV. The splitting has the sign of eQVzz, for the ground level's tabulated quadrupole moment Q of +751 mb (Stone, IAEA, INDC(NDS)-0833, 2021).", "By Löwdin's projections in the DFT code, Ir's d orbitals hold 8.04 electrons, and dxy + dx²−y² − (dxz + dyz)/2 − dz² is −0.03, with z along the axis of Vzz. These counts move charge from anions to cations, so they compare only between sites with like neighbours, and to about 0.03 electron. A positive imbalance makes Vzz more positive, but uneven p orbitals, which aren't counted, often outweigh it.", "The isomer shift is against Ir metal, from the density at the nucleus by a straight line that is fitted to the measured shifts of 7 sites. So few sites make the known error itself unsure, and five of them are complex ions, which we calculated in salts of our own choice."]}, "run_times": {"this_property": ["r²SCAN single point with electric field gradients (8 atoms, 2,808 k-points): 88 s on 4 vCPUs (Intel Xeon).", "r²SCAN single point with electric field gradients on a coarser k-mesh as a check (8 atoms, 1,400 k-points): 70 s on 4 vCPUs (Intel Xeon).", "r²SCAN single point (8 atoms, 672 k-points): 70 s on 4 vCPUs (AMD EPYC).", "Together these used 15 vCPU-minutes."]}}